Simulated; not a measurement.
{"formula": "PtSi", "space_group": "R-3m", "property": "electric field gradients and quadrupole couplings", "method": {"name": "r²SCAN", "program": "dft", "known_error": "These runs use's own PAW data, which differ from the ground state's."}, "notes": ["The gradients are for atoms at rest. Vzz is the tensor's principal value of largest size.", "Spin–orbit coupling is left out, which can move the gradients at and beside Pt. In our tests it moved some heavy elements' by next to nothing, and Bi's in Bi₂Se₃ by over half.", "We haven't compared a gradient at Pt with measurement, so the known error doesn't cover it."], "caution": "Some of these results are doubtful; see the notes after them.", "values": {"sites": {"Pt": {"Vzz_1e21_V_per_m2": -2.26, "asymmetry": 0.15, "Vzz_axis": "along c (towards a neighbouring Si)"}, "Si": {"Vzz_1e21_V_per_m2": 0.6, "asymmetry": 0.06}}}, "structure": {"cell": {"a": 3.879, "c": 14.887}, "sites": [["Pt", "6c", 0, 0, 0.2255], ["Si", "6c", 0, 0, 0.3875]], "relaxed_in": "r²SCAN", "starting_structure": "a calculated one from the Alexandria database"}, "ground_state": {"method": "r²SCAN", "program": "dft", "energy_above_hull_meV_per_atom": 61, "magnetic_order": "none"}, "notes_on_the_results": {"notes": ["By Löwdin's projections in the DFT code, Pt's d orbitals hold 8.94 electrons, and dxy + dx²−y² − (dxz + dyz)/2 − dz² is +0.01, with z along the axis of Vzz. These counts move charge from anions to cations, so they compare only between sites with like neighbours, and to about 0.03 electron. A positive imbalance makes Vzz more positive, but uneven p orbitals, which aren't counted, often outweigh it.", "The gradient at Pt is what is left of large parts that cancel.", "At Si, a coarser mesh of k-points may change the gradient by up to a quarter, or by 0.04 × 10²¹ V/m² where it is small.", "The remaining notes are on the crystal's structure and ground state.", "The crystal's relaxation began in space group C2/m with 4 atoms in the primitive cell, and ended within 0.03 Å of the higher symmetry of space group R-3m.", "The crystal lies 61 meV per atom above another structure of this formula, a measured one (COD 2106969) in space group Pnma."]}, "run_times": {"this_property": ["r²SCAN single point with electric field gradients (4 atoms, 15,979 k-points): 68 s on 16 vCPUs (Intel Xeon).", "r²SCAN single point with electric field gradients on a coarser k-mesh as a check (4 atoms, 6,174 k-points): 67 s on 4 vCPUs (Intel Xeon).", "r²SCAN single point (4 atoms, 3,468 k-points): 10 s on 16 vCPUs (AMD EPYC).", "Together these used 25 vCPU-minutes."]}}